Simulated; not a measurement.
{"formula": "Sr2ScMoO6", "space_group": "C2/m", "property": "band gap and magnetic moments under pressure", "method": {"name": "r²SCAN+U (U = 2.7 eV on Mo), from cells of slightly less and more volume with the shape and atoms relaxed, at 0 K", "program": "dft", "known_error": "In our tests of r²SCAN on nine mostly stiff crystals without moments, the gap's dE/d ln V was on average 1.0 eV from the measured one and its dE/dP 7 meV per GPa, though a soft crystal's error per GPa can be many times that, and those tests say nothing of a magnet's slopes."}, "notes": ["The remaining notes are on the crystal's structure and ground state.", "The gap in r²SCAN+U may be too narrow, but a U on Mo or W can also open a gap in a crystal that is really a metal.", "r²SCAN+U can choose the wrong magnetic order, or give one to a crystal that really has none.", "A U can give moments to a compound with one d electron that really has none, as it does the metal SrVO₃, and VO₂, whose ions really pair."], "caution": "The crystal's structure or ground state is in some doubt; see the notes after the results.", "values": {"gap_slope_with_pressure_meV_per_GPa": null, "gap_slope_with_log_volume_eV": null, "least_direct_gap_slope_with_log_volume_eV": null, "log_moment_slope_with_log_volume": null, "hydrostatic_bulk_modulus_GPa": null}, "structure": {"cell": {"a": 9.751, "b": 5.711, "c": 5.735, "beta": 126.01}, "sites": [["Sr", "4i", 0.2494, 0, 0.7417], ["Sc", "2a", 0, 0, 0], ["Mo", "2d", 0, 0.5, 0.5], ["O", "4i", 0.263, 0, 0.2002], ["O", "8j", 0.0342, 0.2542, 0.289]], "relaxed_in": "r²SCAN+U (U = 2.7 eV on Mo)", "starting_structure": "a calculated one from the Alexandria database"}, "ground_state": {"method": "r²SCAN+U", "program": "dft", "energy_above_hull_meV_per_atom": 0, "band_gap_eV": 0.92, "magnetic_order": "antiferromagnetic"}, "notes_on_the_results": {"notes": ["Under pressure the cell's shape doesn't follow smoothly, so the numbers that follow may be far off, and don't count as results. With 2% less and more volume (steps of 0.02 in ln V), and the shape and atoms relaxed, in the same magnetic order, the pressure changes by +3.13 and −3.13 GPa, which is a bulk modulus of 156 GPa. Each 1% of volume changes a by 0.35%, b by 0.34% and c by 0.30%, and the angles too. The r²SCAN+U gap changes by +2 meV when squeezed and by 0 meV when stretched, so dE/d ln V is −0.03 eV and dE/dP is 0.2 meV per GPa. The least direct gap changes by +87 meV when squeezed and by −27 meV when stretched. Those make no single slope. The squeezed side alone gives a dE/d ln V of −4.37 eV and the stretched side −1.36, and neither counts as a result. The integral of the spin density's size, which is 0.11 μB per atom, changes by −1.14% when squeezed and by +0.79% when stretched, so d ln m/d ln V is 0.48.", "The remaining notes are on the crystal's structure and ground state.", "In its magnetic order, a distortion strains the crystal by up to 0.3% and shifts atoms by up to 0.06 Å, which is averaged out in the structure that is given."]}, "run_times": {"this_property": ["r²SCAN+U relaxation in a fixed cell, 11 runs (20 atoms, 150 k-points, spin-polarised): from 28 s (1 step) to 87 s (6 steps) on 16 vCPUs (AMD EPYC), summing to 12 min.", "r²SCAN+U single point with band energies, 3 runs (20 atoms, 150 k-points, spin-polarised): from 29 s (bands at 67 k-points) to 41 s (bands at 83 k-points) on 16 vCPUs (AMD EPYC), summing to 1.7 min.", "Together these used 3.7 vCPU-hours."]}}